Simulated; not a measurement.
{"formula": "CaPd2PtB", "space_group": "P4/mmm", "property": "relaxed structure and formation energy", "method": {"name": "r²SCAN", "program": "our DFT code", "known_error": "On alloys and other crystals with few anions or none in our tests, it missed measured formation enthalpies by 0.05 eV per atom and volumes by 1.5% on average. Its competing phases and elements may have used any of our builds. Put on one zero, their energies agreed within 0.13 meV per atom in nine of ten, but about one magnetic run in fifty ended in another state."}, "notes": ["A learned potential took the relaxation's first steps, and DFT finished it. No distortion of lower symmetry was looked for, except any that an order of spins or orbitals brings, so the crystal may be unstable against one.", "The values with spin–orbit coupling rest on a further run, with no atom moved. All the others leave it out. In our tests on six compounds, our DFT code and VASP differed by 0.01 eV per atom on average in the coupling's effect on the formation energy.", "The hull is built from a list of measured and predicted phases of these elements, in the same method. Most of those were relaxed by a learned potential and then loosely by DFT, which in a few left the potential's cell as it was.", "In our tests the cohesive energies of 22 transition metals missed by 0.4 eV per atom on average, and a compound carries its elements' errors in proportion.", "The states at the Fermi level are averaged over about 0.1 eV.", "Our list of phases has no other structure of this formula, so none was compared."], "structure": {"cell": {"a": 4.324, "c": 4.181}, "sites": [["Ca", "1a", 0, 0, 0], ["Pd", "2e", 0, 0.5, 0.5], ["Pt", "1c", 0.5, 0.5, 0], ["B", "1d", 0.5, 0.5, 0.5]], "relaxed_in": "r²SCAN", "before_relaxation": {"source": "a calculated one from the Alexandria database", "space_group": "P4/mmm", "cell": {"a": 4.355, "c": 4.224}, "sites": [["Ca", "1a", 0, 0, 0], ["Pd", "2e", 0, 0.5, 0.5], ["Pt", "1c", 0.5, 0.5, 0], ["B", "1d", 0.5, 0.5, 0.5]]}}, "values": {"formation_energy_eV_per_atom": -0.644, "energy_above_hull_meV_per_atom": 66, "cohesive_energy_eV_per_atom": 5.07, "band_gap_eV": 0.0, "states_at_fermi_level_per_eV_per_atom": 0.56, "unenhanced_sommerfeld_coefficient_mJ_per_K2_per_mol_of_atoms": 1.31, "density_g_per_cm3": 9.75, "volume_Å3_per_atom": 15.64, "magnetic_order": "none", "formation_energy_with_spin_orbit_eV_per_atom": -0.628, "band_gap_with_spin_orbit_eV": 0.0, "states_at_fermi_level_with_spin_orbit_per_eV_per_atom": 0.57, "dimensions_of_bonding": 3, "is_polar": false, "nearest_neighbours_Å": {"Pt–B": 2.09, "Pd–B": 2.16, "Ca–Pd": 3.01}, "neighbours": {"Ca": "8 Pd at 3.01 Å and 4 Pt at 3.06 Å [cuboctahedron]", "Pd": "2 B at 2.16 Å (180° apart), 4 Ca at 3.01 Å, 4 Pt at 3.01 Å and 4 Pd at 3.06 Å", "Pt": "2 B at 2.09 Å (180° apart), 8 Pd at 3.01 Å and 4 Ca at 3.06 Å", "B": "2 Pt at 2.09 Å and 4 Pd at 2.16 Å [BPt₂Pd₄ octahedron]"}, "lowest_mixture_of_other_formulas": [{"formula": "Ca2Pd6B", "space_group": "Fm-3m", "share_of_atoms": 0.478, "formation_energy_eV_per_atom": -0.699, "structure_is_from": "Alexandria"}, {"formula": "Ca3Pt7B2", "space_group": "R-3m", "share_of_atoms": 0.343, "formation_energy_eV_per_atom": -0.917, "structure_is_by_analogy": true}, {"formula": "Pd2B", "space_group": "Pnnm", "share_of_atoms": 0.122, "formation_energy_eV_per_atom": -0.277, "structure_is_from": "the Materials Project"}, {"formula": "CaB6", "space_group": "Pm-3m", "share_of_atoms": 0.057, "formation_energy_eV_per_atom": -0.477, "structure_is_from": "the Materials Project"}], "energy_above_that_mixture_meV_per_atom": 66}, "notes_on_the_results": {"notes": ["The formation energy is relative to fcc Ca, fcc Pd (ferromagnetic in r²SCAN, unlike the real metal; the moments lower that metal by about 10 meV per Pd atom), fcc Pt and α-rhombohedral B.", "No lower state came from starting with parallel or opposed spins."]}, "run_times": {"relaxation_and_ground_state": ["The learned potential PET-MAD, first guess at the structure, which DFT may not use (5 atoms): 10 s on 4 vCPUs (Intel Xeon).", "Our DFT code, r²SCAN single point, 11 runs: from 6 s (5 atoms, 384 k-points, light settings) to 22 s (10 atoms, 192 k-points, spin-polarised, light settings) on 4 vCPUs (Intel Xeon), summing to 2.3 min.", "Our DFT code, r²SCAN relaxation, 2 runs (5 atoms): 11 s (432 k-points, 5 steps) and 19 s (1,024 k-points, 4 steps) on 4 vCPUs (Intel Xeon).", "Our DFT code, r²SCAN single point with band energies (5 atoms, 588 k-points, bands at 258 k-points): 14 s on 4 vCPUs (Intel Xeon).", "Our DFT code, r²SCAN single point with density of states (5 atoms, 250 k-points, 2,000-point k-mesh for the density of states): 15 s on 4 vCPUs (Intel Xeon).", "Our DFT code, r²SCAN+SOC single point with density of states (5 atoms, 250 k-points, 2,000-point k-mesh for the density of states): 7 s on 16 vCPUs (AMD EPYC).", "Together these used 16 vCPU-minutes."]}}